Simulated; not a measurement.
{"formula": "YNiGe3", "space_group": "Cmmm", "property": "sound speeds, the Debye temperature, and rough estimates of the thermal conductivity", "method": {"name": "Christoffel's equation for sound, starting from the crystal as relaxed in PBE+D3", "program": "dft", "run_in": "PBE+D3", "by_quantity": ["Debye temperature, longitudinal speed of sound, transverse speed of sound: PBE+D3, from the elastic constants"], "in_general": "The elastic constants, from strained cells in the ground state's own method, give the speeds and the Debye temperature. Cahill's model gives the conductivity of a glass, and Slack's formula a rough one for the crystal, with no scattering calculated and the anharmonicity guessed from Poisson's ratio. In our test on 51 measured crystals, with r²SCAN's elastic constants, Slack's was typically off by a factor of 2.6, either way. The ground state's own program gives the stresses. Our own scripts fit the elastic constants to them, and apply the published formulas."}, "caution": "Some of these results are doubtful; see the notes after them.", "structure": {"cell": {"a": 4.063, "b": 21.507, "c": 4.039}, "sites": [["Y", "4i", 0, 0.1691, 0], ["Ni", "4j", 0, 0.3891, 0.5], ["Ge", "4i", 0, 0.4429, 0], ["Ge", "4j", 0, 0.0573, 0.5], ["Ge", "4j", 0, 0.2832, 0.5]], "relaxed_in": "PBE+D3", "starting_structure": "a calculated one from the Materials Project"}, "values": {"longitudinal_sound_speed_of_a_polycrystal_in_km/s": 5.28, "shear_sound_speed_of_a_polycrystal_in_km/s": 3.09, "Debye_mean_of_the_sound_speeds_in_km/s": 3.42, "highest_sound_speed_in_any_direction_in_km/s": 6.05, "lowest_sound_speed_in_any_direction_in_km/s": 2.78, "acoustic_impedance_of_a_polycrystal_in_MRayl": 36.3, "Debye_temperature_from_the_elastic_constants_in_K": 391, "least_lattice_thermal_conductivity_at_300_K_by_Cahill's_model_in_W/(m_K)": 0.85, "lattice_thermal_conductivity_at_300_K_by_Slack's_formula_in_W/(m_K)": null}, "notes_on_the_results": {"notes": ["Sound, from the elastic constants by the DFT code's PBE+D3: in a polycrystal 5.28 km/s lengthwise and 3.09 in shear, from a bulk modulus of 104 GPa, a shear modulus of 65.9 GPa and a density of 6.88 g/cm³. Its acoustic impedance is 36.3 MRayl.", "The three waves' speeds in km/s are 5.16, 3.20 and 3.03 along a; 6.05, 3.20 and 2.78 along b; 5.06, 3.03 and 2.78 along c. Over all directions they range from 2.78 to 6.05.", "Debye temperature: 391 K, from a mean speed of 3.42 km/s, which is over the single crystal's directions and weights the slowest waves most.", "Cahill's model gives 0.85 W/(m K) at 300 K for the conductivity that its lattice would have as a glass, which is roughly the least that it could have.", "In PBE+D3 it is a metal, whose electrons carry and scatter heat, so Slack's estimate is left out.", "A strain moves atoms by up to 0.12 Å, so a constant may depend on the strain's size."]}, "run_times": {"this_calculation": ["PBE+D3 relaxation in a fixed cell for the elastic constants, 15 runs (10 atoms, 16×16×16 k-mesh): from 80 s (4 steps) to 10 min (8 steps) on 16 vCPUs, summing to 70 min.", "PBE+D3 single point for the elastic constants (10 atoms, 16×16×16 k-mesh): 21 s on 16 vCPUs (AMD EPYC).", "Together these used 19 vCPU-hours."]}}